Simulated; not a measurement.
{"material": "amorphous La₀.₇Sc₀.₃O₁.₀₉N₀.₂₇ on 4H-SiC", "family": "amorphous insulators on GaN and silicon carbide", "design": {"channel": "4H-SiC", "host": "La", "guest": "Sc", "share": 0.3, "nitrogen": 0.2}, "what": "one periodic stack of amorphous La₀.₇Sc₀.₃O₁.₀₉N₀.₂₇ and 4H-SiC(0001), with two interfaces", "formula": "La27Sc12C120H24N13O51Si120", "method": "Quenched from the melt with the learned potential PET-MAD, and partly relaxed in r²SCAN with the channel's inner planes held. The barriers use this stack's line-up, HSE06 edges for the channel, and dielectric-dependent PBE0 edges for the vibrating glass. The channel is two mirrored halves, whose backs are capped with hydrogen and face each other across a gap.", "check_against_measurements": {"summary": "Barriers for holes were compared with 18 photoemission values from three groups, mostly of simple oxides on GaN. A change of insulator within one group's values was 0.63 eV off, against 1.03 eV for predicting no change, but among the metal oxides alone it was hardly better than predicting no change. Barriers for electrons failed the same check (1.6 eV off, no better than no change), and oxynitrides, the interface's own dipole and the other properties are unchecked.", "properties": {"barrier for holes": {"bar": "missed, with an error in a change of 0.63 eV, where 0.5 was allowed and predicting no change gives 1.03", "least_change_taken_as_resolved": "0.65 eV"}}, "failed": {"barrier for electrons": "an error in a change of 1.63 eV, against a bar of 0.50 and 1.60 for predicting no change"}}, "known_limit": "Against 12 measured cases on GaN and SiC, ten of this method's conduction edges were within about 0.8 eV, as often high as low. MgO's was about 3 eV too low, and that of an oxide of Al and Ti 1.5 eV too high. So a change in the barrier for electrons between insulators was no better than predicting none.", "caveats": ["By our own rule, a cell is partly crystallised if its cations' strongest Bragg peak is over half a perfect crystal's. Glassy ones have 0.15 to 0.4 of it, and some lie between.", "The hybrid's gaps of these glasses can miss those of real films by about 2 eV either way. Silica's is 9.9 eV against a measured 8.9 (Afanas'ev and Stesmans, 2000), and MgO's barriers on GaN are 2.3 eV for holes and 0.1 for electrons, against a measured 1.2 and 2.8 (Supardan and colleagues, 2019)."], "quench_ps": 14.1, "partly_crystallised": false, "strongest_bragg_peak_of_the_cations": 0.341, "barriers_ev": {"electrons": 0.438, "holes": 0.228}, "r2scan_gap_at_one_k_point_ev": 0.918, "largest_force_left_ev_angstrom": 0.045, "structure_from_learned_potential": {"lattice_angstrom": [[9.228, 5.328, 0.0], [-9.228, 5.328, 0.0], [0.0, 0.0, 47.183]], "sites_fractional": [["Si", 0.9976, 0.4984, 0.5839], ["Si", 0.1668, 0.8346, 0.5797], ["Si", 0.0036, 0.0004, 0.5837], ["Si", 0.1678, 0.3396, 0.5842], ["Si", 0.3352, 0.6648, 0.5686], ["Si", 0.3352, 0.1639, 0.5821], ["Si", 0.5055, 0.5019, 0.5822], ["Si", 0.661, 0.8277, 0.5811], ["Si", 0.4952, 0.9941, 0.58], ["Si", 0.666, 0.3313, 0.582], ["Si", 0.8347, 0.6725, 0.5817], ["Si", 0.8332, 0.1635, 0.5814], ["C", 0.1657, 0.6651, 0.5672], ["C", 0.3328, 0.9994, 0.5668], ["C", 0.1687, 0.1698, 0.5699], ["C", 0.3361, 0.4976, 0.5674], ["C", 0.5013, 0.8343, 0.5655], ["C", 0.5004, 0.3323, 0.5684], ["C", 0.6666, 0.6663, 0.5673], ["C", 0.8331, 0.9961, 0.5689], ["C", 0.6649, 0.1635, 0.5684], ["C", 0.8328, 0.5008, 0.5691], ["C", 0.002, 0.8356, 0.5676], ["C", 0.9995, 0.3333, 0.5686], ["Si", 0.1647, 0.666, 0.5265], ["Si", 0.3331, 0.0007, 0.5272], ["Si", 0.1664, 0.1671, 0.5288], ["Si", 0.3337, 0.4978, 0.5266], ["Si", 0.5016, 0.8349, 0.5257], ["Si", 0.5003, 0.3332, 0.528], ["Si", 0.6671, 0.6664, 0.5276], ["Si", 0.8341, 0.9993, 0.5283], ["Si", 0.6666, 0.1667, 0.5279], ["Si", 0.8329, 0.4996, 0.5284], ["Si", 0.0001, 0.8344, 0.5277], ["Si", 0.9995, 0.3329, 0.5284], ["C", 0.1667, 0.5, 0.5142], ["C", 0.3333, 0.8333, 0.5142], ["C", 0.1667, 1.0, 0.5142], ["C", 0.3333, 0.3333, 0.5142], ["C", 0.5, 0.6667, 0.5142], ["C", 0.5, 0.1667, 0.5142], ["C", 0.6667, 0.5, 0.5142], ["C", 0.8333, 0.8333, 0.5142], ["C", 0.6667, 1.0, 0.5142], ["C", 0.8333, 0.3333, 0.5142], ["C", 0.0, 0.6667, 0.5142], ["C", 0.0, 0.1667, 0.5142], ["Si", 0.1667, 0.5, 0.4741], ["Si", 0.3333, 0.8333, 0.4741], ["Si", 0.1667, 1.0, 0.4741], ["Si", 0.3333, 0.3333, 0.4741], ["Si", 0.5, 0.6667, 0.4741], ["Si", 0.5, 0.1667, 0.4741], ["Si", 0.6667, 0.5, 0.4741], ["Si", 0.8333, 0.8333, 0.4741], ["Si", 0.6667, 1.0, 0.4741], ["Si", 0.8333, 0.3333, 0.4741], ["Si", 0.0, 0.6667, 0.4741], ["Si", 0.0, 0.1667, 0.4741], ["C", 0.1667, 0.6667, 0.4607], ["C", 0.3333, 0.0, 0.4607], ["C", 0.1667, 0.1667, 0.4607], ["C", 0.3333, 0.5, 0.4607], ["C", 0.5, 0.8333, 0.4607], ["C", 0.5, 0.3333, 0.4607], ["C", 0.6667, 0.6667, 0.4607], ["C", 0.8333, 0.0, 0.4607], ["C", 0.6667, 0.1667, 0.4607], ["C", 0.8333, 0.5, 0.4607], ["C", 0.0, 0.8333, 0.4607], ["C", 0.0, 0.3333, 0.4607], ["Si", 0.1667, 0.6667, 0.4207], ["Si", 0.3333, 0.0, 0.4207], ["Si", 0.1667, 0.1667, 0.4207], ["Si", 0.3333, 0.5, 0.4207], ["Si", 0.5, 0.8333, 0.4207], ["Si", 0.5, 0.3333, 0.4207], ["Si", 0.6667, 0.6667, 0.4207], ["Si", 0.8333, 0.0, 0.4207], ["Si", 0.6667, 0.1667, 0.4207], ["Si", 0.8333, 0.5, 0.4207], ["Si", 0.0, 0.8333, 0.4207], ["Si", 0.0, 0.3333, 0.4207], ["C", 1.0, 0.5, 0.4075], ["C", 0.1667, 0.8333, 0.4075], ["C", 0.0, 0.0, 0.4075], ["C", 0.1667, 0.3333, 0.4075], ["C", 0.3333, 0.6667, 0.4075], ["C", 0.3333, 0.1667, 0.4075], ["C", 0.5, 0.5, 0.4075], ["C", 0.6667, 0.8333, 0.4075], ["C", 0.5, 1.0, 0.4075], ["C", 0.6667, 0.3333, 0.4075], ["C", 0.8333, 0.6667, 0.4075], ["C", 0.8333, 0.1667, 0.4075], ["Si", 1.0, 0.5, 0.3674], ["Si", 0.1667, 0.8333, 0.3674], ["Si", 0.0, 0.0, 0.3674], ["Si", 0.1667, 0.3333, 0.3674], ["Si", 0.3333, 0.6667, 0.3674], ["Si", 0.3333, 0.1667, 0.3674], ["Si", 0.5, 0.5, 0.3674], ["Si", 0.6667, 0.8333, 0.3674], ["Si", 0.5, 1.0, 0.3674], ["Si", 0.6667, 0.3333, 0.3674], ["Si", 0.8333, 0.6667, 0.3674], ["Si", 0.8333, 0.1667, 0.3674], ["C", 0.1667, 0.6667, 0.354], ["C", 0.3333, 0.0, 0.354], ["C", 0.1667, 0.1667, 0.354], ["C", 0.3333, 0.5, 0.354], ["C", 0.5, 0.8333, 0.354], ["C", 0.5, 0.3333, 0.354], ["C", 0.6667, 0.6667, 0.354], ["C", 0.8333, 0.0, 0.354], ["C", 0.6667, 0.1667, 0.354], ["C", 0.8333, 0.5, 0.354], ["C", 0.0, 0.8333, 0.354], ["C", 0.0, 0.3333, 0.354], ["H", 0.1667, 0.6667, 0.3313], ["H", 0.3333, 0.0, 0.3313], ["H", 0.1667, 0.1667, 0.3313], ["H", 0.3333, 0.5, 0.3313], ["H", 0.5, 0.8333, 0.3313], ["H", 0.5, 0.3333, 0.3313], ["H", 0.6667, 0.6667, 0.3313], ["H", 0.8333, 0.0, 0.3313], ["H", 0.6667, 0.1667, 0.3313], ["H", 0.8333, 0.5, 0.3313], ["H", 0.0, 0.8333, 0.3313], ["H", 0.0, 0.3333, 0.3313], ["Si", 0.0013, 0.5025, 0.0003], ["Si", 0.1719, 0.8387, 0.9974], ["Si", 0.007, 0.0019, 0.9988], ["Si", 0.1673, 0.3333, 0.0003], ["Si", 0.3324, 0.6635, 0.001], ["Si", 0.3393, 0.1725, 0.0023], ["Si", 0.5004, 0.5021, 0.9982], ["Si", 0.6658, 0.8353, 0.999], ["Si", 0.5015, 0.0029, 0.0041], ["Si", 0.6721, 0.3345, 0.0015], ["Si", 0.8334, 0.6694, 0.9977], ["Si", 0.8376, 0.1644, 0.9997], ["C", 0.1679, 0.6695, 0.0128], ["C", 0.3339, 0.0025, 0.0143], ["C", 0.1689, 0.1679, 0.0139], ["C", 0.3345, 0.4988, 0.0136], ["C", 0.4995, 0.8327, 0.0139], ["C", 0.5062, 0.3389, 0.0137], ["C", 0.6668, 0.6686, 0.012], ["C", 0.8368, 0.999, 0.0125], ["C", 0.6724, 0.1675, 0.0141], ["C", 0.8357, 0.5042, 0.0133], ["C", 0.0024, 0.8339, 0.012], ["C", 0.0003, 0.3341, 0.0134], ["Si", 0.1665, 0.6674, 0.053], ["Si", 0.3329, 0.9998, 0.0539], ["Si", 0.1665, 0.1666, 0.0536], ["Si", 0.3338, 0.4996, 0.0534], ["Si", 0.4999, 0.8332, 0.0538], ["Si", 0.5013, 0.3352, 0.0535], ["Si", 0.6668, 0.6669, 0.0525], ["Si", 0.8342, 0.9995, 0.0529], ["Si", 0.6677, 0.1667, 0.0539], ["Si", 0.8339, 0.5015, 0.0533], ["Si", 0.0003, 0.8332, 0.0525], ["Si", 0.9999, 0.3335, 0.0533], ["C", 0.1667, 0.5, 0.0666], ["C", 0.3333, 0.8333, 0.0666], ["C", 0.1667, 1.0, 0.0666], ["C", 0.3333, 0.3333, 0.0666], ["C", 0.5, 0.6667, 0.0666], ["C", 0.5, 0.1667, 0.0666], ["C", 0.6667, 0.5, 0.0666], ["C", 0.8333, 0.8333, 0.0666], ["C", 0.6667, 1.0, 0.0666], ["C", 0.8333, 0.3333, 0.0666], ["C", 0.0, 0.6667, 0.0666], ["C", 0.0, 0.1667, 0.0666], ["Si", 0.1667, 0.5, 0.1067], ["Si", 0.3333, 0.8333, 0.1067], ["Si", 0.1667, 1.0, 0.1067], ["Si", 0.3333, 0.3333, 0.1067], ["Si", 0.5, 0.6667, 0.1067], ["Si", 0.5, 0.1667, 0.1067], ["Si", 0.6667, 0.5, 0.1067], ["Si", 0.8333, 0.8333, 0.1067], ["Si", 0.6667, 1.0, 0.1067], ["Si", 0.8333, 0.3333, 0.1067], ["Si", 0.0, 0.6667, 0.1067], ["Si", 0.0, 0.1667, 0.1067], ["C", 0.1667, 0.6667, 0.1201], ["C", 0.3333, 0.0, 0.1201], ["C", 0.1667, 0.1667, 0.1201], ["C", 0.3333, 0.5, 0.1201], ["C", 0.5, 0.8333, 0.1201], ["C", 0.5, 0.3333, 0.1201], ["C", 0.6667, 0.6667, 0.1201], ["C", 0.8333, 0.0, 0.1201], ["C", 0.6667, 0.1667, 0.1201], ["C", 0.8333, 0.5, 0.1201], ["C", 0.0, 0.8333, 0.1201], ["C", 0.0, 0.3333, 0.1201], ["Si", 0.1667, 0.6667, 0.1601], ["Si", 0.3333, 0.0, 0.1601], ["Si", 0.1667, 0.1667, 0.1601], ["Si", 0.3333, 0.5, 0.1601], ["Si", 0.5, 0.8333, 0.1601], ["Si", 0.5, 0.3333, 0.1601], ["Si", 0.6667, 0.6667, 0.1601], ["Si", 0.8333, 0.0, 0.1601], ["Si", 0.6667, 0.1667, 0.1601], ["Si", 0.8333, 0.5, 0.1601], ["Si", 0.0, 0.8333, 0.1601], ["Si", 0.0, 0.3333, 0.1601], ["C", 1.0, 0.5, 0.1733], ["C", 0.1667, 0.8333, 0.1733], ["C", 0.0, 0.0, 0.1733], ["C", 0.1667, 0.3333, 0.1733], ["C", 0.3333, 0.6667, 0.1733], ["C", 0.3333, 0.1667, 0.1733], ["C", 0.5, 0.5, 0.1733], ["C", 0.6667, 0.8333, 0.1733], ["C", 0.5, 1.0, 0.1733], ["C", 0.6667, 0.3333, 0.1733], ["C", 0.8333, 0.6667, 0.1733], ["C", 0.8333, 0.1667, 0.1733], ["Si", 1.0, 0.5, 0.2135], ["Si", 0.1667, 0.8333, 0.2135], ["Si", 0.0, 0.0, 0.2135], ["Si", 0.1667, 0.3333, 0.2135], ["Si", 0.3333, 0.6667, 0.2135], ["Si", 0.3333, 0.1667, 0.2135], ["Si", 0.5, 0.5, 0.2135], ["Si", 0.6667, 0.8333, 0.2135], ["Si", 0.5, 1.0, 0.2135], ["Si", 0.6667, 0.3333, 0.2135], ["Si", 0.8333, 0.6667, 0.2135], ["Si", 0.8333, 0.1667, 0.2135], ["C", 0.1667, 0.6667, 0.2268], ["C", 0.3333, 0.0, 0.2268], ["C", 0.1667, 0.1667, 0.2268], ["C", 0.3333, 0.5, 0.2268], ["C", 0.5, 0.8333, 0.2268], ["C", 0.5, 0.3333, 0.2268], ["C", 0.6667, 0.6667, 0.2268], ["C", 0.8333, 0.0, 0.2268], ["C", 0.6667, 0.1667, 0.2268], ["C", 0.8333, 0.5, 0.2268], ["C", 0.0, 0.8333, 0.2268], ["C", 0.0, 0.3333, 0.2268], ["H", 0.1667, 0.6667, 0.2495], ["H", 0.3333, 0.0, 0.2495], ["H", 0.1667, 0.1667, 0.2495], ["H", 0.3333, 0.5, 0.2495], ["H", 0.5, 0.8333, 0.2495], ["H", 0.5, 0.3333, 0.2495], ["H", 0.6667, 0.6667, 0.2495], ["H", 0.8333, 0.0, 0.2495], ["H", 0.6667, 0.1667, 0.2495], ["H", 0.8333, 0.5, 0.2495], ["H", 0.0, 0.8333, 0.2495], ["H", 0.0, 0.3333, 0.2495], ["La", 0.5078, 0.3008, 0.7145], ["O", 0.7233, 0.8942, 0.6977], ["O", 0.972, 0.6651, 0.7388], ["O", 0.1744, 0.8258, 0.6142], ["Sc", 0.8486, 0.3255, 0.9423], ["N", 0.7485, 0.1818, 0.7856], ["O", 0.5061, 0.5027, 0.6165], ["La", 0.6884, 0.6156, 0.7902], ["O", 0.6841, 0.3236, 0.9673], ["O", 0.8346, 0.1592, 0.6162], ["O", 0.8406, 0.8303, 0.7634], ["O", 0.3134, 0.5415, 0.8712], ["Sc", 0.2938, 0.9728, 0.8286], ["O", 0.9681, 0.7548, 0.6805], ["La", 0.9793, 0.9843, 0.8646], ["N", 0.7905, 0.4884, 0.8131], ["La", 0.8399, 0.015, 0.7922], ["O", 0.0409, 0.3756, 0.7289], ["O", 0.566, 0.8684, 0.9039], ["O", 0.226, 0.2211, 0.917], ["La", 0.7155, 0.7732, 0.9233], ["O", 0.8312, 0.6712, 0.963], ["O", 0.6329, 0.45, 0.7553], ["La", 0.5389, 0.3401, 0.9332], ["O", 0.8948, 0.0041, 0.9087], ["O", 0.0177, 0.3371, 0.9182], ["La", 0.3479, 0.3199, 0.8683], ["N", 0.3722, 0.859, 0.8515], ["O", 0.6279, 0.8157, 0.6147], ["La", 0.8744, 0.4137, 0.764], ["O", 0.6497, 0.8424, 0.9649], ["La", 0.8365, 0.1825, 0.7025], ["O", 0.9217, 0.4051, 0.6754], ["Sc", 0.5357, 0.0307, 0.7696], ["O", 0.9861, 0.1729, 0.6698], ["N", 0.0964, 0.5362, 0.7925], ["La", 0.1601, 0.9369, 0.6535], ["O", 0.6592, 0.087, 0.666], ["La", 0.5527, 0.0736, 0.8797], ["O", 0.4064, 0.1123, 0.6733], ["Sc", 0.2017, 0.3154, 0.7254], ["O", 0.3406, 0.4521, 0.7523], ["Sc", 0.9893, 0.3227, 0.6396], ["Sc", 0.231, 0.6708, 0.8741], ["La", 0.1428, 0.8912, 0.7589], ["O", 0.6066, 0.1404, 0.7287], ["O", 0.2314, 0.6882, 0.9158], ["Sc", 0.5405, 0.1331, 0.6399], ["O", 0.3347, 0.6583, 0.9667], ["O", 0.89, 0.7369, 0.8955], ["La", 0.3338, 0.6524, 0.7696], ["O", 0.222, 0.0691, 0.8561], ["O", 0.3335, 0.3614, 0.694], ["La", 0.5208, 0.7446, 0.8391], ["O", 0.16, 0.3283, 0.9661], ["O", 0.4111, 0.0744, 0.9198], ["N", 0.758, 0.3466, 0.9061], ["O", 0.6681, 0.4989, 0.6892], ["La", 0.3508, 0.2804, 0.7844], ["La", 0.2743, 0.6824, 0.6287], ["La", 0.2808, 0.491, 0.9295], ["O", 0.0519, 0.234, 0.8622], ["Sc", 0.228, 0.0474, 0.94], ["O", 0.5536, 0.5032, 0.898], ["O", 0.7552, 0.1956, 0.8514], ["O", 0.7775, 0.8542, 0.832], ["O", 0.4756, 0.9664, 0.6143], ["La", 0.8138, 0.5281, 0.6478], ["O", 0.4937, 0.4981, 0.9635], ["La", 0.4705, 0.9268, 0.6989], ["La", 0.1486, 0.3934, 0.8235], ["N", 0.4404, 0.1107, 0.7974], ["O", 0.3444, 0.1504, 0.617], ["La", 0.3432, 0.3343, 0.6461], ["N", 0.189, 0.8577, 0.9615], ["Sc", 0.0156, 0.1591, 0.9358], ["O", 0.1087, 0.8344, 0.8082], ["O", 0.5519, 0.8487, 0.7902], ["La", 0.0136, 0.6759, 0.9311], ["La", 0.0798, 0.6083, 0.7023], ["O", 0.1015, 0.184, 0.7991], ["O", 0.0114, 0.9976, 0.6185], ["La", 0.796, 0.9512, 0.6471], ["Sc", 0.9294, 0.3227, 0.8779], ["O", 0.9934, 0.5009, 0.9655], ["O", 0.6591, 0.3204, 0.6173], ["N", 0.1837, 0.3748, 0.62], ["Sc", 0.0144, 0.6194, 0.8201], ["O", 0.5395, 0.2759, 0.8558], ["N", 0.0196, 0.5312, 0.8603], ["N", 0.424, 0.507, 0.8154], ["N", 0.2612, 0.7698, 0.6708], ["La", 0.4379, 0.8801, 0.9425], ["La", 0.7549, 0.5035, 0.87], ["O", 0.8435, 0.1604, 0.9647], ["O", 0.0278, 0.0158, 0.964], ["O", 0.2376, 0.1525, 0.7413], ["O", 0.8363, 0.6913, 0.6156], ["Sc", 0.6619, 0.2525, 0.8186], ["La", 0.7891, 0.72, 0.7148], ["N", 0.0129, 0.514, 0.6197], ["O", 0.3544, 0.183, 0.9681], ["N", 0.3357, 0.8493, 0.7442]]}, "structure_after_r2scan": {"lattice_angstrom": [[9.228, 5.328, 0.0], [-9.228, 5.328, 0.0], [0.0, 0.0, 47.183]], "sites_fractional": [["Si", 0.998, 0.4976, 0.5834], ["Si", 0.1665, 0.8347, 0.5792], ["Si", 0.0012, 0.999, 0.5834], ["Si", 0.1682, 0.3371, 0.5841], ["Si", 0.3343, 0.6639, 0.5695], ["Si", 0.3333, 0.1636, 0.5816], ["Si", 0.5065, 0.5016, 0.5815], ["Si", 0.6605, 0.8269, 0.5808], ["Si", 0.4947, 0.9945, 0.5798], ["Si", 0.6638, 0.3291, 0.5817], ["Si", 0.8344, 0.6721, 0.5813], ["Si", 0.8329, 0.1634, 0.5814], ["C", 0.1651, 0.6646, 0.5669], ["C", 0.3325, 0.9995, 0.5665], ["C", 0.167, 0.168, 0.5695], ["C", 0.3358, 0.4973, 0.5673], ["C", 0.4998, 0.8332, 0.5654], ["C", 0.4994, 0.3314, 0.568], ["C", 0.6669, 0.6664, 0.5669], ["C", 0.8319, 0.996, 0.5687], ["C", 0.665, 0.163, 0.5681], ["C", 0.8318, 0.4995, 0.5691], ["C", 0.0013, 0.8351, 0.5673], ["C", 0.9997, 0.3324, 0.5684], ["Si", 0.1647, 0.6658, 0.5265], ["Si", 0.3331, 0.0008, 0.5272], ["Si", 0.1659, 0.1666, 0.5288], ["Si", 0.3336, 0.4977, 0.5267], ["Si", 0.5012, 0.8346, 0.5258], ["Si", 0.5003, 0.3331, 0.528], ["Si", 0.6673, 0.6665, 0.5275], ["Si", 0.8339, 0.9991, 0.5283], ["Si", 0.6665, 0.1666, 0.5279], ["Si", 0.8325, 0.4991, 0.5285], ["Si", 0.0001, 0.8345, 0.5277], ["Si", 0.9995, 0.3325, 0.5284], ["C", 0.1667, 0.5, 0.5142], ["C", 0.3333, 0.8333, 0.5142], ["C", 0.1667, 1.0, 0.5142], ["C", 0.3333, 0.3333, 0.5142], ["C", 0.5, 0.6667, 0.5142], ["C", 0.5, 0.1667, 0.5142], ["C", 0.6667, 0.5, 0.5142], ["C", 0.8333, 0.8333, 0.5142], ["C", 0.6667, 1.0, 0.5142], ["C", 0.8333, 0.3333, 0.5142], ["C", 0.0, 0.6667, 0.5142], ["C", 0.0, 0.1667, 0.5142], ["Si", 0.1667, 0.5, 0.4741], ["Si", 0.3333, 0.8333, 0.4741], ["Si", 0.1667, 1.0, 0.4741], ["Si", 0.3333, 0.3333, 0.4741], ["Si", 0.5, 0.6667, 0.4741], ["Si", 0.5, 0.1667, 0.4741], ["Si", 0.6667, 0.5, 0.4741], ["Si", 0.8333, 0.8333, 0.4741], ["Si", 0.6667, 1.0, 0.4741], ["Si", 0.8333, 0.3333, 0.4741], ["Si", 0.0, 0.6667, 0.4741], ["Si", 0.0, 0.1667, 0.4741], ["C", 0.1667, 0.6667, 0.4607], ["C", 0.3333, 0.0, 0.4607], ["C", 0.1667, 0.1667, 0.4607], ["C", 0.3333, 0.5, 0.4607], ["C", 0.5, 0.8333, 0.4607], ["C", 0.5, 0.3333, 0.4607], ["C", 0.6667, 0.6667, 0.4607], ["C", 0.8333, 0.0, 0.4607], ["C", 0.6667, 0.1667, 0.4607], ["C", 0.8333, 0.5, 0.4607], ["C", 0.0, 0.8333, 0.4607], ["C", 0.0, 0.3333, 0.4607], ["Si", 0.1667, 0.6667, 0.4207], ["Si", 0.3333, 0.0, 0.4207], ["Si", 0.1667, 0.1667, 0.4207], ["Si", 0.3333, 0.5, 0.4207], ["Si", 0.5, 0.8333, 0.4207], ["Si", 0.5, 0.3333, 0.4207], ["Si", 0.6667, 0.6667, 0.4207], ["Si", 0.8333, 0.0, 0.4207], ["Si", 0.6667, 0.1667, 0.4207], ["Si", 0.8333, 0.5, 0.4207], ["Si", 0.0, 0.8333, 0.4207], ["Si", 0.0, 0.3333, 0.4207], ["C", 1.0, 0.5, 0.4075], ["C", 0.1667, 0.8333, 0.4075], ["C", 0.0, 0.0, 0.4075], ["C", 0.1667, 0.3333, 0.4075], ["C", 0.3333, 0.6667, 0.4075], ["C", 0.3333, 0.1667, 0.4075], ["C", 0.5, 0.5, 0.4075], ["C", 0.6667, 0.8333, 0.4075], ["C", 0.5, 1.0, 0.4075], ["C", 0.6667, 0.3333, 0.4075], ["C", 0.8333, 0.6667, 0.4075], ["C", 0.8333, 0.1667, 0.4075], ["Si", 1.0, 0.5, 0.3674], ["Si", 0.1667, 0.8333, 0.3674], ["Si", 0.0, 0.0, 0.3674], ["Si", 0.1667, 0.3333, 0.3674], ["Si", 0.3333, 0.6667, 0.3674], ["Si", 0.3333, 0.1667, 0.3674], ["Si", 0.5, 0.5, 0.3674], ["Si", 0.6667, 0.8333, 0.3674], ["Si", 0.5, 1.0, 0.3674], ["Si", 0.6667, 0.3333, 0.3674], ["Si", 0.8333, 0.6667, 0.3674], ["Si", 0.8333, 0.1667, 0.3674], ["C", 0.1667, 0.6667, 0.354], ["C", 0.3333, 0.0, 0.354], ["C", 0.1667, 0.1667, 0.354], ["C", 0.3333, 0.5, 0.354], ["C", 0.5, 0.8333, 0.354], ["C", 0.5, 0.3333, 0.354], ["C", 0.6667, 0.6667, 0.354], ["C", 0.8333, 0.0, 0.354], ["C", 0.6667, 0.1667, 0.354], ["C", 0.8333, 0.5, 0.354], ["C", 0.0, 0.8333, 0.354], ["C", 0.0, 0.3333, 0.354], ["H", 0.1667, 0.6667, 0.3313], ["H", 0.3333, 0.0, 0.3313], ["H", 0.1667, 0.1667, 0.3313], ["H", 0.3333, 0.5, 0.3313], ["H", 0.5, 0.8333, 0.3313], ["H", 0.5, 0.3333, 0.3313], ["H", 0.6667, 0.6667, 0.3313], ["H", 0.8333, 0.0, 0.3313], ["H", 0.6667, 0.1667, 0.3313], ["H", 0.8333, 0.5, 0.3313], ["H", 0.0, 0.8333, 0.3313], ["H", 0.0, 0.3333, 0.3313], ["Si", 0.9982, 0.5013, 0.0001], ["Si", 0.1669, 0.8353, 0.9972], ["Si", 0.0049, 0.001, 0.9986], ["Si", 0.165, 0.3325, 0.9999], ["Si", 0.3274, 0.6594, 0.0006], ["Si", 0.3375, 0.1736, 0.0019], ["Si", 0.4986, 0.5021, 0.9979], ["Si", 0.6653, 0.8357, 0.9987], ["Si", 0.4998, 0.0017, 0.0096], ["Si", 0.6682, 0.3346, 0.0012], ["Si", 0.8306, 0.6688, 0.9978], ["Si", 0.8368, 0.1637, 0.9995], ["C", 0.1656, 0.668, 0.0128], ["C", 0.3325, 0.0018, 0.0138], ["C", 0.1673, 0.1673, 0.0137], ["C", 0.3325, 0.4978, 0.0135], ["C", 0.4967, 0.8317, 0.0135], ["C", 0.5038, 0.3384, 0.0137], ["C", 0.6647, 0.6688, 0.012], ["C", 0.8354, 0.9986, 0.0125], ["C", 0.6703, 0.1669, 0.0138], ["C", 0.8327, 0.5028, 0.0132], ["C", 0.0002, 0.8332, 0.0121], ["C", 0.9984, 0.3336, 0.0133], ["Si", 0.1654, 0.6665, 0.0528], ["Si", 0.3317, 0.9995, 0.0543], ["Si", 0.1663, 0.1669, 0.0533], ["Si", 0.3328, 0.4989, 0.0531], ["Si", 0.4993, 0.832, 0.0543], ["Si", 0.5009, 0.3357, 0.0534], ["Si", 0.6668, 0.667, 0.0524], ["Si", 0.8346, 0.9994, 0.0527], ["Si", 0.6684, 0.1675, 0.0545], ["Si", 0.8332, 0.5015, 0.053], ["Si", 0.9995, 0.8326, 0.0523], ["Si", 1.0, 0.3333, 0.0531], ["C", 0.1667, 0.5, 0.0666], ["C", 0.3333, 0.8333, 0.0666], ["C", 0.1667, 1.0, 0.0666], ["C", 0.3333, 0.3333, 0.0666], ["C", 0.5, 0.6667, 0.0666], ["C", 0.5, 0.1667, 0.0666], ["C", 0.6667, 0.5, 0.0666], ["C", 0.8333, 0.8333, 0.0666], ["C", 0.6667, 1.0, 0.0666], ["C", 0.8333, 0.3333, 0.0666], ["C", 0.0, 0.6667, 0.0666], ["C", 0.0, 0.1667, 0.0666], ["Si", 0.1667, 0.5, 0.1067], ["Si", 0.3333, 0.8333, 0.1067], ["Si", 0.1667, 1.0, 0.1067], ["Si", 0.3333, 0.3333, 0.1067], ["Si", 0.5, 0.6667, 0.1067], ["Si", 0.5, 0.1667, 0.1067], ["Si", 0.6667, 0.5, 0.1067], ["Si", 0.8333, 0.8333, 0.1067], ["Si", 0.6667, 1.0, 0.1067], ["Si", 0.8333, 0.3333, 0.1067], ["Si", 0.0, 0.6667, 0.1067], ["Si", 0.0, 0.1667, 0.1067], ["C", 0.1667, 0.6667, 0.1201], ["C", 0.3333, 0.0, 0.1201], ["C", 0.1667, 0.1667, 0.1201], ["C", 0.3333, 0.5, 0.1201], ["C", 0.5, 0.8333, 0.1201], ["C", 0.5, 0.3333, 0.1201], ["C", 0.6667, 0.6667, 0.1201], ["C", 0.8333, 0.0, 0.1201], ["C", 0.6667, 0.1667, 0.1201], ["C", 0.8333, 0.5, 0.1201], ["C", 0.0, 0.8333, 0.1201], ["C", 0.0, 0.3333, 0.1201], ["Si", 0.1667, 0.6667, 0.1601], ["Si", 0.3333, 0.0, 0.1601], ["Si", 0.1667, 0.1667, 0.1601], ["Si", 0.3333, 0.5, 0.1601], ["Si", 0.5, 0.8333, 0.1601], ["Si", 0.5, 0.3333, 0.1601], ["Si", 0.6667, 0.6667, 0.1601], ["Si", 0.8333, 0.0, 0.1601], ["Si", 0.6667, 0.1667, 0.1601], ["Si", 0.8333, 0.5, 0.1601], ["Si", 0.0, 0.8333, 0.1601], ["Si", 0.0, 0.3333, 0.1601], ["C", 1.0, 0.5, 0.1733], ["C", 0.1667, 0.8333, 0.1733], ["C", 0.0, 0.0, 0.1733], ["C", 0.1667, 0.3333, 0.1733], ["C", 0.3333, 0.6667, 0.1733], ["C", 0.3333, 0.1667, 0.1733], ["C", 0.5, 0.5, 0.1733], ["C", 0.6667, 0.8333, 0.1733], ["C", 0.5, 1.0, 0.1733], ["C", 0.6667, 0.3333, 0.1733], ["C", 0.8333, 0.6667, 0.1733], ["C", 0.8333, 0.1667, 0.1733], ["Si", 1.0, 0.5, 0.2135], ["Si", 0.1667, 0.8333, 0.2135], ["Si", 0.0, 0.0, 0.2135], ["Si", 0.1667, 0.3333, 0.2135], ["Si", 0.3333, 0.6667, 0.2135], ["Si", 0.3333, 0.1667, 0.2135], ["Si", 0.5, 0.5, 0.2135], ["Si", 0.6667, 0.8333, 0.2135], ["Si", 0.5, 1.0, 0.2135], ["Si", 0.6667, 0.3333, 0.2135], ["Si", 0.8333, 0.6667, 0.2135], ["Si", 0.8333, 0.1667, 0.2135], ["C", 0.1667, 0.6667, 0.2268], ["C", 0.3333, 0.0, 0.2268], ["C", 0.1667, 0.1667, 0.2268], ["C", 0.3333, 0.5, 0.2268], ["C", 0.5, 0.8333, 0.2268], ["C", 0.5, 0.3333, 0.2268], ["C", 0.6667, 0.6667, 0.2268], ["C", 0.8333, 0.0, 0.2268], ["C", 0.6667, 0.1667, 0.2268], ["C", 0.8333, 0.5, 0.2268], ["C", 0.0, 0.8333, 0.2268], ["C", 0.0, 0.3333, 0.2268], ["H", 0.1667, 0.6667, 0.2495], ["H", 0.3333, 0.0, 0.2495], ["H", 0.1667, 0.1667, 0.2495], ["H", 0.3333, 0.5, 0.2495], ["H", 0.5, 0.8333, 0.2495], ["H", 0.5, 0.3333, 0.2495], ["H", 0.6667, 0.6667, 0.2495], ["H", 0.8333, 0.0, 0.2495], ["H", 0.6667, 0.1667, 0.2495], ["H", 0.8333, 0.5, 0.2495], ["H", 0.0, 0.8333, 0.2495], ["H", 0.0, 0.3333, 0.2495], ["La", 0.4831, 0.2817, 0.7143], ["O", 0.6762, 0.8496, 0.6944], ["O", 0.9593, 0.6642, 0.7377], ["O", 0.1739, 0.8265, 0.6136], ["Sc", 0.843, 0.3266, 0.9428], ["N", 0.7275, 0.1739, 0.7854], ["O", 0.5121, 0.5035, 0.6156], ["La", 0.6426, 0.5868, 0.7871], ["O", 0.6753, 0.3186, 0.967], ["O", 0.836, 0.1614, 0.6161], ["O", 0.7899, 0.8014, 0.7623], ["O", 0.2975, 0.544, 0.8721], ["Sc", 0.2803, 0.9691, 0.828], ["O", 0.9525, 0.7448, 0.6792], ["La", 0.9666, 0.9936, 0.8632], ["N", 0.7693, 0.4806, 0.8101], ["La", 0.8077, 0.9937, 0.7911], ["O", 0.0386, 0.3844, 0.7293], ["O", 0.5501, 0.8634, 0.9049], ["O", 0.2132, 0.2146, 0.917], ["La", 0.707, 0.7724, 0.923], ["O", 0.8262, 0.6706, 0.9632], ["O", 0.6452, 0.4625, 0.7485], ["La", 0.5309, 0.3405, 0.9323], ["O", 0.8835, 0.0029, 0.9086], ["O", 0.0089, 0.3359, 0.9184], ["La", 0.3425, 0.3284, 0.8659], ["N", 0.3582, 0.8573, 0.8515], ["O", 0.6254, 0.8146, 0.6142], ["La", 0.8528, 0.4107, 0.7634], ["O", 0.6444, 0.8452, 0.965], ["La", 0.8294, 0.2046, 0.7016], ["O", 0.924, 0.4111, 0.6746], ["Sc", 0.5206, 0.0257, 0.7697], ["O", 0.9657, 0.1652, 0.6712], ["N", 0.0773, 0.5355, 0.7921], ["La", 0.146, 0.9336, 0.6519], ["O", 0.6466, 0.0844, 0.6665], ["La", 0.5405, 0.0666, 0.8795], ["O", 0.389, 0.1212, 0.6716], ["Sc", 0.1899, 0.3128, 0.7266], ["O", 0.3342, 0.4412, 0.7548], ["Sc", 0.9936, 0.3224, 0.6392], ["Sc", 0.2143, 0.6717, 0.8741], ["La", 0.126, 0.8801, 0.7582], ["O", 0.5897, 0.1285, 0.7285], ["O", 0.222, 0.6894, 0.916], ["Sc", 0.5266, 0.1305, 0.6401], ["O", 0.3305, 0.6549, 0.9664], ["O", 0.8817, 0.736, 0.8956], ["La", 0.3091, 0.642, 0.769], ["O", 0.2094, 0.0837, 0.85], ["O", 0.3169, 0.3605, 0.6947], ["La", 0.4994, 0.7338, 0.8394], ["O", 0.1557, 0.3267, 0.9658], ["O", 0.4032, 0.0733, 0.9194], ["N", 0.7579, 0.3615, 0.9068], ["O", 0.639, 0.4679, 0.685], ["La", 0.3005, 0.2491, 0.7877], ["La", 0.2797, 0.6863, 0.6292], ["La", 0.2701, 0.4885, 0.9284], ["O", 0.0351, 0.2372, 0.8631], ["Sc", 0.2207, 0.0472, 0.9402], ["O", 0.5447, 0.5097, 0.898], ["O", 0.7445, 0.2, 0.8519], ["O", 0.7543, 0.8517, 0.8335], ["O", 0.4758, 0.9683, 0.614], ["La", 0.8115, 0.5249, 0.6462], ["O", 0.4924, 0.4981, 0.9633], ["La", 0.4756, 0.9071, 0.6994], ["La", 0.1137, 0.3832, 0.8235], ["N", 0.4225, 0.1051, 0.7965], ["O", 0.3408, 0.1514, 0.6164], ["La", 0.3585, 0.3432, 0.6471], ["N", 0.1859, 0.858, 0.9615], ["Sc", 0.0076, 0.1572, 0.9357], ["O", 0.0965, 0.8333, 0.8073], ["O", 0.525, 0.8367, 0.7903], ["La", 0.0013, 0.6752, 0.9311], ["La", 0.0805, 0.6176, 0.7024], ["O", 0.0574, 0.1644, 0.8003], ["O", 0.0039, 0.9948, 0.6182], ["La", 0.7843, 0.9483, 0.648], ["Sc", 0.9146, 0.3275, 0.8788], ["O", 0.9892, 0.5009, 0.9654], ["O", 0.6537, 0.3139, 0.6169], ["N", 0.1854, 0.3662, 0.62], ["Sc", 0.9928, 0.6181, 0.8188], ["O", 0.5299, 0.2746, 0.8559], ["N", 0.0045, 0.5316, 0.8588], ["N", 0.3947, 0.4787, 0.8185], ["N", 0.2642, 0.7702, 0.6701], ["La", 0.425, 0.8752, 0.9427], ["La", 0.7431, 0.5076, 0.8691], ["O", 0.838, 0.16, 0.9647], ["O", 0.0234, 0.0142, 0.9638], ["O", 0.2108, 0.1413, 0.7418], ["O", 0.8378, 0.6924, 0.6151], ["Sc", 0.6461, 0.2486, 0.8187], ["La", 0.7594, 0.6875, 0.7138], ["N", 0.0139, 0.511, 0.6192], ["O", 0.3522, 0.1811, 0.9678], ["N", 0.3111, 0.8298, 0.742]]}, "definitions": "The barrier for holes is the channel's valence edge less the insulator's, and that for electrons is the insulator's conduction edge less the channel's. By our own rule, the glass's valence edge passes over one filled level for every 20 anions, which in oxides usually puts it 0.2 to 0.7 eV under the highest, and with nitrogen can put it further. Its conduction edge passes over up to as many empty levels that are spread over fewer than ten atoms.", "run_times": ["r²SCAN and HSE06 on the channel's crystal (8 atoms): 8 s on 16 vCPUs (Intel Xeon).", "melt, quench and vibrations of the glass with PET-MAD, 6 runs (95 atoms): 594 to 1,835 s each on 4 vCPUs (AMD EPYC, Intel Xeon).", "r²SCAN relaxation of the glass in the DFT code, 6 runs (95 atoms): 384 to 1,148 s each on 16 vCPUs (Intel Xeon).", "levels of the glass in the DFT code, once with HSE06 and twice with dielectric-dependent PBE0, 6 runs (95 atoms): 436 to 797 s each on 16 vCPUs (Intel Xeon).", "melt and quench of the insulator on the channel with PET-MAD, 10 runs (271 atoms): 497 to 1,590 s each on 16 vCPUs (AMD EPYC, Intel Xeon).", "r²SCAN relaxation of the stack in the DFT code, 10 runs (367 atoms): 360 to 826 s each on 16 vCPUs (Intel Xeon)."]}